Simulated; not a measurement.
{"material": "amorphous SiO₂/largely crystalline HfO₂ with an oxide layer of 50% Rb and 50% Ta", "family": "dipole layers between amorphous silica and largely crystalline hafnia", "design": {"dopant": "Rb", "codopant": "Ta", "share": 50}, "added_cations_1e14_per_cm2": {"Rb": 3.63, "Ta": 3.63}, "method": "Learned potentials made this structure. NEP89 quenched the two films, and PET-MAD relaxed them, and then, with every mass set to 25 u, melted the middle of the stack at 5000 K, held it at 3200 K for 4.5 ps, cooled it to 1400 K in 9 ps and then to 100 K, and relaxed it. r²SCAN at 500 eV (PAW, Γ point, dipole correction) then relaxed it for up to 12 steps, towards 0.12 eV/Å. Atoms tagged 0 stayed where the potentials put them, and those tagged 2 moved as one body. The undoped stacks' and crystalline oxides' values were calculated beforehand in the DFT code, with the same PAW files. A threshold shift is the vacuum step of a blank, which is the same stack with a layer of HfO₂, less this stack's.", "check_against_measurements": "This method missed its check: for six elements, differences between mean shifts were 0.32 V off, where 0.25 was allowed and predicting no change gives 0.44. That supports a large change's direction, and not its size. The other quantities are unchecked. No measured shift was compared for Rb.", "limits": "There is no silicon channel, gate metal or fixed charge, and the layer was put at the interface by hand. The potentials have no explicit long-range electrostatics. PET-MAD's energies favour large dipoles more than r²SCAN's do, so it probably exaggerates differences between layers. The slab's free faces can set its gap. The melt's height is fixed by an assumed volume for each oxide, which the added thickness mostly repeats.", "note": "This is one small glass. Its step scatters from glass to glass by 0.6 to 1.2 V, depending on the layer, so only the mean of many is a prediction. A state's shares are as the DFT code divides it among the atoms, and another division would give other shares.", "zero_of_the_shifts": "The blank only adds HfO₂ to HfO₂, which should shift nothing, yet its vacuum step lies 0.26 ± 0.05 V from that of the stack with no layer, for an unknown cause. So the zero of these shifts is unsure by about that much, and those from the blank were mostly more negative than the measured ones.", "threshold_shift_of_all_cells_V": {"mean": -1.18, "standard_error": 0.084, "cells": 128, "mean_from_the_stack_with_no_layer": -0.916}, "r2SCAN": {"vacuum_step_hafnia_less_silica_eV": -0.171, "slab_gap_eV": 3.779, "highest_filled_state_shares": {"Si": 0.0, "O": 0.95, "Hf": 0.05, "Rb": 0.0, "Ta": 0.0}, "lowest_empty_state_shares": {"Si": 0.03, "O": 0.34, "Hf": 0.02, "Rb": 0.0, "Ta": 0.61}, "threshold_shift_V": -2.134, "largest_force_left_eV_per_angstrom": 0.104, "dopants": {"Rb": {"effective_coordination_number": 6.7, "oxygen_bond_angstrom": 2.945, "share_of_its_oxygens_on_Si": 0.64, "share_of_its_oxygens_on_Hf": 0.36}, "Ta": {"effective_coordination_number": 4.87, "oxygen_bond_angstrom": 1.935, "share_of_its_oxygens_on_Si": 0.39, "share_of_its_oxygens_on_Hf": 0.44}}, "Si_O_Si_bridges": 41, "oxygens_on_one_Si": 14, "O_O_bonds": 0}, "structure_from_the_learned_potentials": {"cell_angstrom": [10.5, 10.5, 30.0], "elements": "Si O Si Si Si O O Si O O Si O O O O O Si O Si O O O O Si O Si Si O O O O Si O O O Si Si Si O O O Si Si Si Si O Si O O O O O O Si O O Si O O O O O O O O O Si O O Si O O Hf Hf O O O O Hf O Hf O O O O O O O Hf O O O O Hf Hf O O O Hf Hf O O Hf Hf O O O Hf O O O O O O O Hf Hf O Hf O O O O O O O O Hf O Hf O Hf Hf O O Hf O Hf O Hf O Hf Hf O Rb O Ta Rb Ta O Rb O O O O Ta O O Rb O O Ta O O", "tags": "00010100000110000111010101100011010000111011011010101100001101001110101121222121112211121121222212212221221122112221221111221112121121122122111111111111111111111111", "positions_angstrom": [[4.517, 4.554, 6.425], [3.075, 4.313, 7.119], [4.161, 9.939, 6.443], [7.61, 9.603, 13.249], [8.043, 7.101, 6.508], [4.352, 0.475, 10.417], [4.951, 3.144, 5.769], [3.866, 0.668, 8.923], [1.1, 3.578, 8.785], [8.564, 9.489, 8.874], [5.426, 1.963, 6.786], [10.178, 0.268, 10.669], [0.066, 1.996, 12.629], [9.339, 2.092, 8.514], [1.422, 2.11, 6.678], [8.844, 5.83, 5.912], [1.598, 0.598, 7.259], [6.099, 9.15, 13.54], [3.563, 1.337, 11.554], [8.62, 8.321, 13.481], [9.036, 8.365, 6.57], [3.778, 8.057, 11.351], [6.899, 2.22, 7.351], [0.299, 5.618, 14.276], [2.257, 0.732, 8.737], [4.626, 6.642, 11.073], [9.037, 9.6, 10.489], [7.51, 6.721, 8.006], [4.508, 1.939, 8.14], [8.569, 0.456, 6.617], [3.719, 7.287, 14.429], [10.071, 8.263, 12.732], [5.689, 4.797, 7.532], [6.689, 3.219, 13.03], [2.621, 10.382, 6.223], [6.006, 6.187, 8.304], [9.541, 4.578, 6.627], [8.461, 1.982, 7.132], [9.676, 0.574, 16.471], [5.714, 6.334, 9.879], [9.723, 8.234, 11.111], [9.264, 9.726, 7.407], [3.052, 4.2, 11.579], [3.891, 9.495, 18.679], [1.624, 3.633, 7.232], [2.135, 0.639, 11.819], [0.548, 0.548, 12.04], [5.227, 0.574, 5.971], [7.859, 10.004, 11.616], [0.638, 4.596, 6.368], [1.465, 4.197, 11.83], [5.017, 7.252, 7.584], [0.293, 9.726, 12.988], [8.088, 0.562, 15.976], [9.304, 4.631, 8.261], [4.519, 5.859, 5.434], [5.155, 7.275, 5.957], [0.322, 10.137, 7.451], [10.062, 6.016, 15.684], [3.401, 9.906, 14.267], [6.736, 7.377, 5.573], [5.454, 6.748, 12.457], [4.384, 8.617, 5.536], [4.37, 9.854, 8.082], [0.38, 7.014, 13.353], [9.697, 3.57, 10.729], [0.03, 3.565, 12.166], [8.979, 3.137, 6.11], [3.485, 5.511, 10.756], [10.008, 3.449, 9.146], [3.36, 2.784, 10.82], [9.914, 4.557, 13.308], [3.654, 2.861, 23.045], [3.198, 4.23, 19.053], [8.897, 1.45, 22.56], [3.656, 1.489, 24.52], [1.907, 3.979, 22.743], [3.58, 2.754, 20.758], [0.155, 2.865, 23.041], [9.073, 2.207, 18.786], [5.393, 1.571, 20.412], [3.705, 7.778, 20.957], [5.402, 1.451, 22.559], [3.652, 6.749, 24.491], [7.532, 2.017, 16.308], [0.1, 2.105, 21.001], [6.782, 0.265, 20.036], [1.909, 9.236, 22.731], [7.633, 3.979, 19.298], [3.807, 3.28, 17.23], [7.154, 4.31, 24.564], [9.414, 4.969, 19.25], [3.651, 4.307, 24.566], [0.158, 8.119, 23.012], [5.402, 5.457, 24.129], [8.903, 3.976, 22.749], [3.797, 0.266, 19.777], [3.66, 9.545, 24.55], [8.907, 0.195, 24.137], [1.811, 7.275, 20.162], [5.402, 3.977, 22.754], [0.156, 4.309, 24.558], [7.157, 8.116, 23.016], [5.493, 6.941, 20.403], [0.154, 6.749, 24.483], [5.4, 6.704, 22.537], [1.64, 2.774, 18.866], [5.909, 3.054, 16.842], [5.412, 9.234, 22.734], [1.907, 6.709, 22.533], [0.298, 7.062, 18.633], [2.056, 5.135, 17.43], [7.152, 1.491, 24.521], [0.159, 9.547, 24.55], [0.156, 1.49, 24.511], [8.921, 6.836, 20.145], [3.658, 8.117, 23.013], [7.152, 6.749, 24.492], [8.818, 1.09, 20.472], [8.042, 7.401, 18.469], [0.882, 0.4, 18.95], [8.029, 0.215, 14.35], [8.898, 6.706, 22.534], [7.161, 9.546, 24.555], [7.271, 2.613, 20.931], [1.969, 5.356, 20.074], [7.113, 4.504, 17.492], [1.906, 5.457, 24.122], [0.068, 7.854, 20.973], [7.152, 2.863, 23.047], [9.064, 9.867, 19.599], [7.385, 9.23, 18.755], [8.904, 5.457, 24.124], [2.635, 8.5, 18.702], [7.218, 8.047, 20.849], [5.409, 0.195, 24.138], [1.91, 1.453, 22.558], [0.071, 5.426, 17.596], [8.907, 9.234, 22.732], [1.91, 0.195, 24.136], [5.777, 2.768, 18.897], [1.881, 1.471, 20.341], [2.139, 3.514, 16.042], [4.658, 5.579, 19.241], [0.895, 8.761, 16.45], [5.217, 1.514, 15.395], [3.502, 0.716, 15.565], [6.825, 2.245, 10.555], [5.112, 2.987, 13.823], [4.621, 1.388, 12.722], [4.977, 6.674, 16.7], [1.667, 4.882, 14.636], [3.982, 4.193, 12.876], [1.8, 1.321, 16.478], [3.942, 10.19, 17.176], [0.183, 1.652, 17.702], [7.156, 5.538, 20.419], [5.394, 4.199, 15.285], [7.429, 5.692, 14.193], [3.019, 2.373, 14.609], [7.379, 9.917, 16.884], [4.371, 8.354, 13.208], [0.183, 3.396, 16.768], [5.294, 8.617, 18.919]]}, "structure_after_r2SCAN": {"cell_angstrom": [10.5, 10.5, 30.0], "elements": "Si O Si Si Si O O Si O O Si O O O O O Si O Si O O O O Si O Si Si O O O O Si O O O Si Si Si O O O Si Si Si Si O Si O O O O O O Si O O Si O O O O O O O O O Si O O Si O O Hf Hf O O O O Hf O Hf O O O O O O O Hf O O O O Hf Hf O O O Hf Hf O O Hf Hf O O O Hf O O O O O O O Hf Hf O Hf O O O O O O O O Hf O Hf O Hf Hf O O Hf O Hf O Hf O Hf Hf O Rb O Ta Rb Ta O Rb O O O O Ta O O Rb O O Ta O O", "tags": "00010100000110000111010101100011010000111011011010101100001101001110101121222121112211121121222212212221221122112221221111221112121121122122111111111111111111111111", "positions_angstrom": [[4.517, 4.554, 6.425], [3.075, 4.313, 7.119], [4.161, 9.939, 6.443], [7.656, 9.458, 13.195], [8.043, 7.101, 6.508], [4.362, 0.381, 10.39], [4.951, 3.144, 5.769], [3.866, 0.668, 8.923], [1.1, 3.578, 8.785], [8.564, 9.489, 8.874], [5.426, 1.963, 6.786], [10.201, 0.21, 10.651], [0.086, 1.92, 12.606], [9.339, 2.092, 8.514], [1.422, 2.11, 6.678], [8.844, 5.83, 5.912], [1.598, 0.598, 7.259], [6.161, 8.991, 13.54], [3.604, 1.26, 11.533], [8.69, 8.193, 13.405], [9.036, 8.365, 6.57], [3.744, 7.961, 11.365], [6.899, 2.22, 7.351], [0.375, 5.541, 14.182], [2.257, 0.732, 8.737], [4.6, 6.569, 11.053], [9.077, 9.527, 10.468], [7.51, 6.721, 8.006], [4.508, 1.939, 8.14], [8.569, 0.456, 6.617], [3.769, 7.209, 14.459], [10.141, 8.171, 12.658], [5.689, 4.797, 7.532], [6.733, 3.189, 12.86], [2.621, 10.382, 6.223], [6.006, 6.187, 8.304], [9.541, 4.578, 6.627], [8.461, 1.982, 7.132], [9.782, 0.454, 16.303], [5.713, 6.319, 9.868], [9.797, 8.162, 11.037], [9.264, 9.726, 7.407], [3.077, 4.111, 11.493], [3.984, 9.369, 18.522], [1.624, 3.633, 7.232], [2.166, 0.588, 11.801], [0.581, 0.477, 12.018], [5.227, 0.574, 5.971], [7.877, 9.866, 11.57], [0.638, 4.596, 6.368], [1.49, 4.084, 11.74], [5.017, 7.252, 7.584], [0.341, 9.639, 12.941], [8.192, 0.459, 15.84], [9.304, 4.631, 8.261], [4.519, 5.859, 5.434], [5.155, 7.275, 5.957], [0.322, 10.137, 7.451], [10.145, 5.943, 15.578], [3.453, 9.831, 14.14], [6.736, 7.377, 5.573], [5.443, 6.628, 12.424], [4.384, 8.617, 5.536], [4.37, 9.854, 8.082], [0.476, 6.928, 13.247], [9.688, 3.519, 10.72], [0.058, 3.482, 12.128], [8.979, 3.137, 6.11], [3.488, 5.428, 10.665], [10.008, 3.449, 9.146], [3.399, 2.688, 10.753], [9.954, 4.491, 13.247], [3.739, 2.714, 22.868], [3.288, 4.11, 18.888], [8.982, 1.303, 22.383], [3.741, 1.342, 24.343], [1.992, 3.832, 22.566], [3.677, 2.625, 20.568], [0.24, 2.717, 22.864], [9.168, 2.091, 18.619], [5.486, 1.434, 20.249], [3.794, 7.641, 20.78], [5.488, 1.303, 22.382], [3.737, 6.601, 24.314], [7.645, 1.92, 16.147], [0.188, 1.963, 20.816], [6.871, 0.127, 19.89], [1.994, 9.088, 22.554], [7.725, 3.863, 19.152], [3.901, 3.135, 17.076], [7.24, 4.162, 24.387], [9.504, 4.846, 19.114], [3.736, 4.159, 24.389], [0.243, 7.972, 22.835], [5.488, 5.31, 23.952], [8.988, 3.829, 22.572], [3.898, 0.128, 19.624], [3.746, 9.398, 24.373], [8.993, 0.047, 23.96], [1.9, 7.147, 19.993], [5.488, 3.83, 22.577], [0.242, 4.162, 24.381], [7.242, 7.968, 22.839], [5.574, 6.811, 20.236], [0.239, 6.602, 24.306], [5.485, 6.557, 22.36], [1.716, 2.662, 18.696], [6.022, 2.945, 16.703], [5.497, 9.086, 22.557], [1.992, 6.561, 22.356], [0.406, 6.94, 18.464], [2.152, 5.007, 17.274], [7.237, 1.344, 24.344], [0.244, 9.399, 24.373], [0.242, 1.343, 24.334], [9.006, 6.705, 19.997], [3.744, 7.969, 22.836], [7.237, 6.602, 24.315], [8.899, 0.967, 20.309], [8.134, 7.282, 18.309], [1.004, 0.282, 18.768], [8.11, 0.118, 14.217], [8.984, 6.558, 22.357], [7.246, 9.399, 24.378], [7.356, 2.485, 20.76], [2.053, 5.228, 19.898], [7.226, 4.398, 17.343], [1.991, 5.31, 23.945], [0.154, 7.727, 20.796], [7.237, 2.716, 22.87], [9.168, 9.764, 19.41], [7.484, 9.111, 18.606], [8.989, 5.31, 23.947], [2.726, 8.381, 18.535], [7.301, 7.92, 20.667], [5.495, 0.048, 23.961], [1.996, 1.305, 22.381], [0.162, 5.298, 17.47], [8.992, 9.087, 22.555], [1.995, 0.048, 23.959], [5.9, 2.606, 18.719], [1.973, 1.349, 20.163], [2.229, 3.414, 15.9], [4.763, 5.443, 19.059], [1.052, 8.633, 16.295], [5.317, 1.442, 15.256], [3.6, 0.641, 15.447], [6.925, 1.971, 10.557], [5.183, 2.942, 13.71], [4.724, 1.3, 12.638], [5.337, 6.596, 16.563], [1.737, 4.785, 14.497], [4.013, 4.128, 12.781], [1.894, 1.229, 16.303], [4.047, 10.091, 17.032], [0.265, 1.539, 17.549], [7.239, 5.412, 20.264], [5.494, 4.127, 15.163], [7.508, 5.602, 14.015], [3.128, 2.293, 14.461], [7.466, 9.817, 16.733], [4.401, 8.249, 13.21], [0.274, 3.285, 16.61], [5.385, 8.492, 18.746]]}, "run_times": ["melt and quench of 2 cells with the learned potential PET-MAD, 64 runs (164 atoms): 2,657 to 6,683 s each on 4 vCPUs (AMD EPYC, Intel Xeon).", "r²SCAN relaxation, 128 runs (164 atoms): 102 to 1,099 s each on 16 vCPUs (AMD EPYC, Intel Xeon).", "HSE06 single point, 4 runs (164 atoms): 450 to 1,037 s each on 16 vCPUs (AMD EPYC, Intel Xeon)."]}